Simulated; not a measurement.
{"formula": "Li2SrCrN3", "space_group": "Pbca", "property": "relaxed structure and formation energy", "method": {"name": "r²SCAN", "program": "dft", "known_error": "On compounds other than oxides and halides in our tests, it missed measured formation enthalpies by 0.06 eV per atom and volumes by 1.6% on average. Its competing phases and elements may have used any of our builds. Put on one zero, their energies agreed within 0.13 meV per atom in nine of ten, but about one magnetic run in fifty ended in another state."}, "notes": ["A learned potential took the relaxation's first steps, and DFT finished it. No distortion of lower symmetry was looked for, except any that an order of spins or orbitals brings, so the crystal may be unstable against one.", "The hull is built from a list of measured and predicted phases of these elements, in the same method. Most of those were relaxed by a learned potential and then loosely by DFT, which in a few left the potential's cell as it was.", "In our tests the cohesive energies of 22 transition metals missed by 0.4 eV per atom on average, and a compound carries its elements' errors in proportion.", "A label such as Li1 counts that element's sites, in the structure's order.", "Our list of phases has no other structure of this formula, so none was compared.", "The gap in r²SCAN is typically 20 to 30% too narrow, by our tests."], "structure": {"cell": {"a": 7.322, "b": 10.484, "c": 9.086}, "sites": [["Li", "8c", 0.0953, 0.2204, 0.1155], ["Li", "8c", 0.2095, 0.1843, 0.3779], ["Sr", "8c", 0.0833, 0.5827, 0.6904], ["Cr", "8c", 0.1043, 0.5823, 0.0479], ["N", "8c", 0.0723, 0.6548, 0.2165], ["N", "8c", 0.1029, 0.0956, 0.5672], ["N", "8c", 0.2098, 0.1274, 0.9511]], "relaxed_in": "r²SCAN", "before_relaxation": {"source": "a measured one from the Crystallography Open Database", "space_group": "Pbca", "cell": {"a": 7.354, "b": 10.536, "c": 9.14}, "sites": [["Li", "8c", 0.0961, 0.2201, 0.1181], ["Li", "8c", 0.2115, 0.1837, 0.3802], ["Sr", "8c", 0.0856, 0.5817, 0.6921], ["Cr", "8c", 0.1064, 0.5825, 0.0478], ["N", "8c", 0.0778, 0.6556, 0.2168], ["N", "8c", 0.1022, 0.0967, 0.5682], ["N", "8c", 0.2054, 0.125, 0.9509]]}}, "values": {"formation_energy_eV_per_atom": -0.931, "energy_above_hull_meV_per_atom": 0, "cohesive_energy_eV_per_atom": 4.19, "band_gap_eV": 1.2, "gap_is_direct": true, "least_direct_gap_eV": 1.2, "density_g_per_cm3": 3.72, "volume_Å3_per_atom": 12.45, "magnetic_order": "none", "dimensions_of_bonding": 3, "is_polar": false, "nearest_neighbours_Å": {"Cr–N": 1.69, "Li–N": 1.97, "Sr–N": 2.55}, "neighbours": {"Li1": "4 N (3 at 1.97 to 2.08 and 1 at 2.69 Å) and 2 Li at 2.52 and 2.55 Å [LiN₄, with angles of 75 to 130°]", "Li2": "4 N at 2.08 to 2.26 Å [LiN₄, with angles of 85 to 139°]", "Sr": "7 N (6 at 2.55 to 2.87 and 1 at 3.23 Å), 8 Li at 3.01 to 3.41 Å and 3 Cr (1 at 3.15 and 2 at 3.25 Å) [1 more N at 3.55 Å]", "Cr": "4 N at 1.69 to 1.87 Å and 1 Cr at 2.46 Å [CrN₄ tetrahedron, uneven bonds, angles 97 to 117°]", "N1": "1 Cr at 1.73 Å, 4 Li (3 at 2.08 to 2.26 and 1 at 2.69 Å) and 2 Sr at 2.76 and 2.87 Å", "N2": "2 Cr at 1.85 and 1.87 Å, 2 Li at 1.98 and 2.10 Å and 2 Sr at 2.56 and 2.59 Å", "N3": "1 Cr at 1.69 Å, 2 Li at 1.97 and 2.08 Å and 3 Sr (1 at 2.55, 1 at 2.85 and 1 at 3.23 Å)"}, "shortest_distances_of_other_pairs_Å": {"Li–Cr": 2.62, "Sr–Sr": 3.82}, "lowest_mixture_of_other_formulas": [{"formula": "Li6CrN4", "space_group": "P4_2/nmc", "share_of_atoms": 0.524, "formation_energy_eV_per_atom": -0.79, "structure_is_from": "the Materials Project"}, {"formula": "Sr2CrN3", "space_group": "P-1", "share_of_atoms": 0.429, "formation_energy_eV_per_atom": -1.094}, {"formula": "CrN", "space_group": "Fm-3m", "share_of_atoms": 0.048, "formation_energy_eV_per_atom": -0.862, "structure_is_from": "the Materials Project"}], "energy_above_that_mixture_meV_per_atom": -7}, "measured": ["Measured at an unlisted temperature: a = 7.354 Å, b = 10.536 Å and c = 9.140 Å (Hochrein et al., Zeitschrift für anorganische und allgemeine Chemie 628, 2738, 2002; COD 1535419). The relaxed volume is 1.5% smaller. In the measured cell, the relaxed fractional coordinates put every atom within 0.05 Å of its measured place.", "Measured: volume 12.65 Å³/atom (diffraction)."], "notes_on_the_results": {"notes": ["Through its 4 N, Li1 shares edges with 2 Li, 3 Sr and 1 Cr, and corners with 4 Li (Li–N–Li 84 to 135°), 3 Sr and 3 Cr. Through its 4 N, Li2 shares edges with 2 Li, 2 Sr and 1 Cr, and corners with 4 Li (Li–N–Li 84 to 154°), 5 Sr and 3 Cr. Through its 7 N, Sr shares edges with 5 Li, 3 Sr and 3 Cr, and corners with 8 Li, 4 Sr and 3 Cr. Through its 4 N, Cr shares edges with 2 Li, 3 Sr and 1 Cr, and corners with 6 Li and 3 Sr.", "The formation energy is relative to bcc Li, fcc Sr (ferromagnetic in r²SCAN, unlike the real metal; the moments lower that metal by about 8 meV per Sr atom), antiferromagnetic bcc Cr and N₂ molecules.", "The relaxed crystal is itself among the listed phases, one from the Materials Project, and the Materials Project or the COD lists a sample in its space group.", "No lower state came from starting with parallel or opposed spins.", "The band gap is direct, at Γ. The conduction bands are as low at a point near k = (0, 0, 0.17), to within 0.01 eV. Here k is in the reciprocal axes of the conventional cell."]}, "run_times": {"relaxation_and_ground_state": ["The learned potential PET-OMat, first guess at the structure, which DFT may not use (56 atoms): 11 s on 4 vCPUs (Intel Xeon).", "r²SCAN single point, 3 runs (56 atoms): from 17 s (60 k-points) to 19 s (12 k-points, spin-polarised, light settings) on 16 vCPUs (AMD EPYC), summing to 55 s.", "r²SCAN single point (56 atoms, 12 k-points, light settings): 17 s on 4 vCPUs (AMD EPYC).", "r²SCAN relaxation (56 atoms, 16 k-points, 7 steps): 23 s on 16 vCPUs (AMD EPYC).", "r²SCAN single point with band energies, 2 runs (56 atoms, 16 k-points): 10 s (bands at 4 k-points) and 32 s (bands at 47 k-points) on 16 vCPUs (AMD EPYC).", "Together these used 34 vCPU-minutes."]}}